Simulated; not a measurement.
{"formula": "C12H8CuN4O2", "space_group": "P-1", "property": "refractive index and optical absorption", "method": {"name": "r²SCAN+rVV10 by independent particles, moved to HSE06's gap, without excitons, local fields, phonons or spin–orbit coupling", "program": "dft", "known_error": "We have no test on magnets, and in our tests on 54 other crystals with direct gaps over 1.2 eV, it missed the refractive index measured below the gap by 3% on average."}, "notes": ["In a magnet one shift for all transitions is crude, and those within an ion's own shell, which colour many such crystals, are missing. Local fields, which are strong in a molecule or a molecular ion, would lower the index most along its bonds, and can halve the birefringence, though they hardly changed a carbonate's.", "The onsets share the error of HSE06's gap. In our tests on nine magnetic oxides of copper, HSE06's gap was always wider than the measured one, by 1.4 eV on average.", "Coordinates of k are in the reciprocal axes of the conventional cell.", "The remaining notes are on the crystal's structure and ground state.", "Without a U, the gap in r²SCAN+rVV10 of a compound with moments on an open d shell can be several times too narrow.", "r²SCAN+rVV10 can choose the wrong magnetic order, or give one to a crystal that really has none."], "caution": "Some of these results are doubtful; see the notes after them.", "structure": {"cell": {"a": 6.49, "b": 9.824, "c": 10.204, "alpha": 116.19, "beta": 98.35, "gamma": 103.57}, "sites": [["Cu", "2i", 0.2258, 0.1595, 0.0628], ["C", "2i", 0.2031, 0.1467, 0.4738], ["C", "2i", 0.2126, 0.1059, 0.3267], ["C", "2i", 0.2049, 0.3004, 0.5696], ["C", "2i", 0.2253, 0.3597, 0.3677], ["C", "2i", 0.2159, 0.4089, 0.5163], ["C", "2i", 0.24, 0.4631, 0.2985], ["C", "2i", 0.2553, 0.6237, 0.3757], ["C", "2i", 0.2573, 0.4744, 0.0781], ["C", "2i", 0.2634, 0.8328, 0.9165], ["C", "2i", 0.2711, 0.7105, 0.299], ["C", "2i", 0.271, 0.635, 0.1475], ["C", "2i", 0.3034, 0.0519, 0.7676], ["O", "2i", 0.3107, 0.7211, 0.8333], ["O", "2i", 0.3484, 0.9628, 0.6595], ["N", "2i", 0.209, 0.9384, 1.0022], ["N", "2i", 0.2238, 0.2099, 0.2754], ["N", "2i", 0.2424, 0.391, 0.1518], ["N", "2i", 0.2565, 0.1453, 0.8717], ["H", "2i", 0.1986, 0.0598, 0.5123], ["H", "2i", 0.2003, 0.3366, 0.6858], ["H", "2i", 0.2117, -0.0115, 0.2458], ["H", "2i", 0.2199, 0.5298, 0.5904], ["H", "2i", 0.2592, 0.408, 0.961], ["H", "2i", 0.2597, 0.6827, 0.4946], ["H", "2i", 0.2884, 0.8368, 0.3591], ["H", "2i", 0.2845, 0.6984, 0.0835]], "relaxed_in": "r²SCAN+rVV10", "starting_structure": "a measured one from the Crystallography Open Database"}, "values": {"refractive_index_at_long_wavelengths": 1.84, "electronic_permittivity": 3.37, "refractive_index_at_589_nm": 1.9, "refractive_index_at_589_nm_by_polarisation": {"nearly perpendicular to the bc plane": 1.54, "at 30° from c": 2.02, "at 56° from b": 2.08}, "birefringence_at_long_wavelengths": 0.495, "birefringence_at_589_nm": 0.545, "abbe_number": 18, "onset_of_direct_absorption_at_1_per_μm_eV": 3.35, "onset_above_band_gap_eV": 0.05, "onset_of_direct_absorption_at_10_per_μm_eV": 4.08, "direct_absorption_at_589_nm_per_μm": 0, "efficiency_of_an_ideal_solar_cell_0.5_μm_thick_by_direct_absorption_percent": 1.1}, "ground_state": {"method": "r²SCAN+rVV10", "program": "dft", "energy_above_hull_meV_per_atom": 230, "magnetic_order": "ferromagnetic", "kind_of_order_is_decided_in_this_method": false}, "notes_on_the_results": {"notes": ["Every transition is moved up by 1.35 eV, which makes the least direct gap 3.31 eV, as in HSE06. That is also its band gap, to within 0.02 eV.", "The transition across r²SCAN+rVV10's least direct gap, at the zone-boundary point k = (0, 0, 0.5), is weak: its Kane energy 2|p|²/m is 0.03 eV, as a mean over polarisations. That is summed over the 2 transitions within about 0.03 eV of the lowest. The first transition at that point whose mean Kane energy is 1 eV or more lies 1.34 eV higher.", "Some polarisation reaches 1 per μm at 3.32 eV, but from 3.55 to 3.75 eV none does, and only at 3.83 eV do they all. The first polarisation lies at 30° from a and the last at 36° from c, 82° apart. In between, the strongest absorption falls back to 0.52 per μm, at 3.70 eV.", "Up to 10 eV, the mean ε₂, smoothed by 0.1 eV, has 5 peaks, of which the lowest in energy and the most prominent are 1.9 at 4.2 eV, 3.9 at 5.0 eV, 2.5 at 6.9 eV and 3.4 at 8.9 eV.", "A weaker band lies below the main absorption, and the onset at 1 per μm may be either's.", "The remaining notes are on the crystal's structure and ground state.", "Its volume ends 5% smaller than in the measured structure from which it began. The calculation leaves out thermal and zero-point expansion.", "The magnetic order is undecided, since the lowest states are too close to rank with confidence.", "The gap depends on the order: in r²SCAN+rVV10 and on the same k-points, another state, with opposed spins and no net moment, has a gap that is 0.06 eV wider."]}, "run_times": {"this_property": ["HSE06 single point with band energies (54 atoms, 12 k-points, bands at 5 k-points, spin-polarised): 67 s on 16 vCPUs (AMD EPYC).", "r²SCAN+rVV10 single point with independent-particle optics (54 atoms, 96 k-points, 48-point k-mesh for the optics, 239 bands, k·p interpolation between the k-points, spin-polarised): 2.5 min on 16 vCPUs (Intel Xeon).", "r²SCAN+rVV10 single point with independent-particle optics (54 atoms, 96 k-points, 1 k-point for the optics, 70 empty bands, spin-polarised): 4.3 min on 16 vCPUs (Intel Xeon).", "Together these used 2.1 vCPU-hours."]}}